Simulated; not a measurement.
{"formula": "Sr2PtAmO6", "space_group": "P2_1/c", "property": "magnetic ground state among collinear orders", "method": {"name": "r²SCAN", "program": "dft", "known_error": "On compounds of Ce, Yb and the actinides in our tests, it told rightly whether a magnet has a net moment or is an antiferromagnet in 29 of 41, and gave moments to 30 of 43 that have no magnetic order."}, "notes": ["The moments are spins alone, and a site's is that within a sphere whose radius is about 0.4 of its atom's shortest bond.", "A label such as O1 counts that element's sites, in the structure's order.", "The values with spin–orbit coupling rest on a further run, with no atom moved and the spins started along c. All the others leave it out.", "Nearly all the compounds of Am from which the hull is built are copies of like elements' compounds, so a missing competing phase is likelier than usual.", "A partly filled 5f shell has several states in r²SCAN, and a calculation can end in one that is up to 0.1 eV per atom above the lowest, with another gap and another ranking of the magnetic orders. In our tests against measurement, r²SCAN bound trivalent americium too weakly, by about 0.8 eV for each Am atom, and tetravalent by 0.4. So it can make americium divalent where it really isn't.", "The moments on americium are the spins alone, without the orbital moment. In trivalent americium, the usual kind, the orbital moment cancels the spin, so americium may really have no moment.", "r²SCAN puts the filled 5f levels of americium too high and the empty ones too low, so the real gap may be much wider than r²SCAN's, as it was by 1.5 to 2 eV in our tests of three dioxides."], "caution": "Some of these results are doubtful; see the notes after them.", "structure": {"cell": {"a": 5.827, "b": 5.88, "c": 9.933, "beta": 124.95}, "sites": [["Sr", "4e", 0.2373, 0.038, 0.7476], ["Pt", "2a", 0, 0, 0], ["Am", "2d", 0.5, 0, 0.5], ["O", "4e", 0.1596, 0.2229, 0.4582], ["O", "4e", 0.2311, 0.7052, 0.459], ["O", "4e", 0.3208, 0.0215, 0.2394]], "relaxed_in": "r²SCAN", "starting_structure": "a guess, made by putting other elements into another crystal's structure, with its cell estimated from like compounds, by learned potentials and a fit to DFT's volumes"}, "values": {"magnetic_order": "ferromagnetic", "kind_of_order_is_decided_in_this_method": true, "net_moment_μB_per_formula_unit": 5.0, "magnetisation_T": 0.42, "site_moments_μB": {"Am": 4.56, "O1": -0.03, "O3": -0.04}, "with_spin_orbit": {"sizes_of_spin_moments_μB": {"Am": 4.34}, "net_spin_moment_μB_per_formula_unit": 4.85}, "without_it_on_the_same_k_points": {"sizes_of_spin_moments_μB": {"Am": 4.56}, "net_spin_moment_μB_per_formula_unit": 5.0}, "list_of_orders": [{"order": "parallel spins", "energy_meV_per_magnetic_atom": 0}, {"order": "spins opposed in half of the Am–Am pairs at 5.77 Å, 2/3 at 5.84 Å and all at 5.88 Å", "energy_meV_per_magnetic_atom": 1.8}, {"order": "spins opposed in all of the Am–Am pairs at 5.77 Å, 2/3 at 5.84 Å and none at 5.88 Å", "energy_meV_per_magnetic_atom": 4.5}, {"order": "spins opposed in 1/4 of the Am–Am pairs at 5.77 Å, 1/6 at 5.84 Å and half at 5.88 Å", "energy_meV_per_magnetic_atom": 10.8}]}, "ground_state": {"method": "r²SCAN", "program": "dft", "energy_above_hull_meV_per_atom": 0}, "notes_on_the_results": {"notes": ["By their coarse meshes of k-points, the list's energies can be several meV off.", "This is the lowest state found from nine collinear starts. The list's distances and energies, per Am, are from rougher runs with fewer k-points, on the structure relaxed from parallel spins. With the full k-points, and relaxed only where that promised a gain, the best other state lies 1.8 meV per Am higher. The list leaves out further states, from +11.5 up."]}}